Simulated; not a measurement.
{"formula": "NaRhZrO4", "space_group": "Imma", "property": "point defect", "of": {"defect": "V on Zr's site"}, "method": {"name": "HSE06 supercell at one k-point, with the atoms held where r²SCAN left them after a search in PBEsol, and corrected for its size", "program": "VASP 6.6.1, with our DFT code for the band gap and the permittivities, and pydefect 0.10.1 for the correction", "known_error": "Twelve levels of V to Ni in five semiconductors, none an oxide or halide, lay 0.2 eV too near the valence band on average and up to 0.75."}, "notes": ["Charges from +1 to −3 were calculated, in a supercell of 84 atoms whose images lie 10.7 Å apart. There, at one mean-value k-point, away from Γ, VASP relaxed 29 defect structures with PBEsol, and then, with r²SCAN, the best at each charge that the defect held. A relaxation stops, often at its first step in the second functional, once it is predicted to gain under 4 meV more in the first or 8 meV in the second, and that gain is counted. One that runs out of steps may have up to 50 meV left. The size correction (after Kumagai and Oba) uses a static permittivity of 17 to 20 by axis.", "VASP then ran HSE06 on five of the defect's structures and on the perfect cell, with the atoms held. Those are the states that were stable in r²SCAN or might become so, with any other spin that lay lowest in PBEsol but that neither of the two could hold, and the hybrid hasn't tested any other charge. The valence-band top is the perfect cell's highest level, moved by r²SCAN's step from its k-point to the true top, and the gap of 3.1 eV is HSE06's by our DFT code.", "Where V has a partly filled d or f shell, its levels are less sure, since its structures and spins come from semilocal functionals, and a hybrid too can misplace such a shell.", "Only the nearest neighbours are listed, so longer bonds may be left out.", "The remaining notes are on the crystal's structure and ground state.", "In our tests on compounds of Rh, Ir, Pd, Pt or Au with oxygen or a halogen, the gap in r²SCAN was typically 30 to 50% narrower than HSE06's, which may itself be too wide."], "caution": "Some of these results are doubtful; see the notes after them.", "values": {"host_band_gap_eV": 3.08, "stable_charges": [1, 0, -1, -2], "transition_levels": [{"charges": "+1/0", "above_valence_band_eV": 0.23, "below_conduction_band_eV": 2.85}, {"charges": "0/-1", "above_valence_band_eV": 1.53, "below_conduction_band_eV": 1.55}, {"charges": "-1/-2", "above_valence_band_eV": 2.29, "below_conduction_band_eV": 0.79}]}, "structure": {"cell": {"a": 6.469, "b": 6.528, "c": 8.451}, "sites": [["Na", "4e", 0, 0.25, 0.6178], ["Rh", "4c", 0.25, 0.25, 0.25], ["Zr", "4a", 0, 0, 0], ["O", "8h", 0, 0.0485, 0.2469], ["O", "8i", 0.2067, 0.25, 0.0043]], "relaxed_in": "r²SCAN", "starting_structure": "a calculated one from the Alexandria database"}, "ground_state": {"method": "r²SCAN", "program": "our DFT code", "energy_above_hull_meV_per_atom": 107, "magnetic_order": "none"}, "notes_on_the_results": {"notes": ["As the Fermi level rises through the gap, the defect's charge goes from +1 to 0, then −1, then −2. (+1/0) lies 0.23 eV above the valence-band top and 2.85 eV below the conduction-band bottom. (0/−1) lies 1.53 eV above the valence-band top and 1.55 eV below the conduction-band bottom. (−1/−2) lies 2.29 eV above the valence-band top and 0.79 eV below the conduction-band bottom.", "Counting from the valence-band top, the study from r²SCAN's energies, in the same gap, has (+1/0) at 0.94 eV; (0/−1) at 1.77 eV; (−1/−3) at 2.57 eV.", "At a charge of +1, it has 6 O at 1.85 to 2.05 Å, where Zr had 6 O at 2.11 Å. At a charge of 0, with one unpaired electron and 90% of the atoms' spin on one V, it has 6 O at 1.96 Å, where Zr had 6 O at 2.11 Å. At a charge of −1, with two unpaired electrons and 91% of the atoms' spin on one V, it has 6 O at 2.00 to 2.05 Å, where Zr had 6 O at 2.11 Å. At a charge of −2, with one unpaired electron and 88% of the atoms' spin on one V and one Rh, it has 6 O at 1.99 to 2.04 Å, where Zr had 6 O at 2.11 Å.", "At a charge of −2, HSE06 leaves a force of 0.8 eV/Å, net of any in the perfect cell, on an atom, so that state might gain up to some tenths of an eV by relaxing.", "In r²SCAN another spin lay about as low at a charge of −3. The hybrid may not have been run with that spin, so such a charge may be more stable than it seems here.", "In the study in r²SCAN, the last electron at a charge of −2 is bound hardly more deeply, if at all, than one that traps itself in the perfect crystal, which gains at least 0.78 eV with its self-interaction avoided. So it may belong or pass to the host, and that charge may not be stable. In such a compound of Rh, HSE06's gap may be too wide as well as too narrow, and the levels' depths err with it."]}, "run_times": {"this_property": ["Our DFT code, r²SCAN single point (14 atoms, 4×4×4 k-mesh): 6 s on 4 vCPUs (Intel Xeon).", "Our DFT code, HSE06 single point with band energies (14 atoms, 4×4×4 k-mesh, bands at 4 k-points): 80 s on 16 vCPUs (Intel Xeon).", "Our DFT code, r²SCAN single point with band energies (14 atoms, 5×5×5 k-mesh, bands at 4 k-points): 10 s on 4 vCPUs (Intel Xeon).", "Our DFT code, r²SCAN DFPT Γ-point phonons, permittivity and Born charges with their ground state (14 atoms, 96 k-points, further k-points of its own for the field's response): 65 s on 16 vCPUs (Intel Xeon).", "pydefect, finite-size charge corrections, 33 runs: 2 to 3 s each on 4 vCPUs (AMD EPYC), summing to 82 s.", "Its runs, timed or not, include those on the perfect crystal, and the semilocal search for the defect's structures."]}}